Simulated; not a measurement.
{"fragment": "Ta(HBr)(NH)Br3", "formula": "TaH2NBr4", "face": "ε-TaN(10-11)", "about": "Part of a network of reactions for the thermal atomic layer deposition of TaN on itself. The slab was cut from the crystal at rev-vdW-DF2's lattice (a = 5.210, c = 2.913 Å), and is 9.2 Å thick, with its lowest 58% of atoms held and N outermost. In rev-vdW-DF2 it had the lowest surface energy of 12 endings with the film's own formula, of 4 low-index faces that aren't polar, each in its smallest cell. In rev-vdW-DF2's tests of this slab with Cl, CO and an adatom, a finer k-mesh than the energies' moved an energy of adsorption by up to 0.02 eV (0.7%), a wider cell (where the site was the same) by 0.006 eV (0.3%), and more held layers by 0.03 eV (1.1%), where the percentages are of those energies' mean size. Vibrations are taken on a rigid slab, so by the reduced mass the stretch of a bond to one of its N, other than H's, can be a quarter or more too low. The film is taken to be this form of the crystal, though it may grow in another, or be amorphous.", "method": "Plane-wave PAW DFT. rev-vdW-DF2 made the structures and vibrations, from starts that learned potentials proposed, and r²SCAN+rVV10, optB88-vdW and RPBE are single points on those structures. optB88-vdW is close kin to rev-vdW-DF2, so their agreement shows little, and RPBE has no dispersion, so it binds large fragments too weakly. A star marks what is adsorbed. Each fragment is alone in its cell on a clean face, where a film that grows is crowded and rough. Energies are electronic, with no zero-point energy unless they say so. The slab is Ta48N48, with its lowest 56 atoms held, in a cell of 1.12 nm² by 27.5 Å, with a dipole correction. Its k-mesh is 2×2 shifted for structures and 3×3 shifted for energies, which are extrapolated from a Gaussian smearing of 0.2 eV. Each energy had a search for lower electronic states. rev-vdW-DF2's also tested for a magnet, and the other methods have spin only where it found one. Free molecules and solids were relaxed in rev-vdW-DF2 too, in cells and meshes of their own, and each method has one cutoff for them and the slab. Atoms count as bonded within 1.22 times the sum of their covalent radii plus 0.1 Å, and hollows of different stacking aren't told apart. Wavenumbers are with the slab held still, so by the reduced mass the stretch of a bond to one of its atoms is too low, by up to about half where that atom is much the lighter.", "search": "The learned potential PET-MAD relaxed 112 starts, which were made by docking it at random sites. It then tried 96 changes to the lowest. Another learned potential relaxed 144 more starts. DFT relaxed 3 of the proposed structures.", "known_errors": ["Against 9 binding energies of H, O and small molecules on Ru, Rh and Ir, derived from measurements, the mean absolute error was 0.33 eV (29% of the mean size) in rev-vdW-DF2, 0.49 (43%) in r²SCAN+rVV10, 0.33 (29%) in optB88-vdW and 0.29 (25%) in RPBE. In rev-vdW-DF2, all of them were too strong. RPBE's error is mostly that of NH₃ and two alkanes, which it binds too weakly or not at all. In rev-vdW-DF2, 7 differences between them of over 0.2 eV (0.61 on average) were 25% off, and 100% had the right sign. So rev-vdW-DF2 missed our pass mark (0.2 eV and 25%, with differences under 50% off and 85% right in sign). Trends between faces are barely tested. No measured case had a halogen, a precursor or a large ligand, or was on Mo or a compound.", "In all 26 whole reactions that were checked against tabulated enthalpies (of metal halides, carbonyls and RuO₄), all four methods put the way from the gaseous precursor to the film too far uphill, by a mean 1.6 to 1.9 eV a molecule (47% to 57% of the mean size). Their spread doesn't show this error, and how it's shared among the steps is unknown.", "A random 75 early fragments were searched again, about three times as hard and from another seed. In rev-vdW-DF2 that found a state over 0.1 eV lower (3% of a mean formation energy) in 6 of them, by at most 0.8 eV. The larger ones among them had had about 50 to 65 starts on PET-MAD, where later ones have 112."], "first_starts_that_became_something_else_on_PET-MAD": {"Ta(NH)Br2* + 2 Br* + H*": 32, "Ta(NH)Br3* + Br* + H*": 29, "Ta(NH2)Br3* + Br*": 7, "Ta(NH)Br4* + H*": 6, "others": 30}, "formation_energy_eV": {"reaction": "Ta(solid) + 4 HBr(g) + NH3(g) → Ta(HBr)(NH)Br3* + 2.5 H2(g)", "rev-vdW-DF2": -7.17, "r²SCAN+rVV10": -7.78, "optB88-vdW": -7.59, "RPBE": -4.81, "range": "2.97 eV, 43% of their mean size (0.61 eV without RPBE)", "signs": "agree"}, "in_rev-vdW-DF2": {"bonded": "Ta to 1 N and 2 Ta; Br to 1 Ta (×3); N to 2 Ta", "bonds_to_the_slab_Å": {"Ta1–N(s)": [1.98], "Ta1–Ta(s)": [2.79, 3.0], "Br4–Ta(s)": [2.73], "Br5–Ta(s)": [2.77], "Br6–Ta(s)": [2.7], "N7–Ta(s)": [2.18, 2.23]}, "own_bonds_Å": {"Ta1–Br2": 2.78, "Br2–H3": 1.46, "Ta1–Br4": 2.75, "Ta1–Br5": 2.79, "Ta1–Br6": 2.88, "Ta1–N7": 2.02, "N7–H8": 1.03}, "bader_charge_e": -1.02, "bader_charges_e": {"Ta1": 1.76, "Br2": -0.13, "H3": 0.16, "Br4": -0.57, "Br5": -0.59, "Br6": -0.6, "N7": -1.4, "H8": 0.36}, "work_function_eV": {"clean": 4.28, "with_it": 3.64}, "d_band_centre_of_the_bonded_atoms_when_clean_eV": 0.88, "largest_move_of_a_slab_atom_Å": 0.17, "wavenumbers_cm-1": "28 43 47 57 75 76 83 90 98 106 130 130 140 153 178 241 340 368 427 585 604 776 2229 3254", "poses_and_their_eV_above_it_on_the_structures_mesh": [["Ta to 1 N and 2 Ta; Br to 1 Ta (×3); N to 2 Ta", 0.0], ["Ta to 1 N and 4 Ta; Br to 1 Ta (×2); N to 2 Ta", 0.04], ["Ta to 1 N and 2 Ta; Br to 1 Ta (×2); N to 2 Ta", 0.38]], "structure_Å": "Ta1 0.00 0.00 1.59; Br2 0.27 -0.11 4.35; H3 1.54 -0.80 4.53; Br4 -2.56 0.82 2.18; Br5 2.04 -1.86 1.96; Br6 2.28 1.74 1.83; N7 -1.11 -1.42 0.66; H8 -1.74 -1.97 1.27; Ta(s) 1.10 0.11 -0.97; Ta(s) -2.19 0.18 -0.45; N(s) -0.37 1.20 0.06; Ta(s) 3.22 -2.41 -0.48; Ta(s) 3.27 2.74 -0.48; Ta(s) -0.81 -2.50 -1.21"}, "run_times": ["a search for a fragment's poses with the learned potential PET-MAD (104 atoms): 1,565 s on 16 vCPUs (Intel Xeon).", "relaxations with a learned potential, and not DFT (104 atoms): 42 s on one shared H100.", "rev-vdW-DF2 relaxation of a slab, 4 runs (96 to 104 atoms): 72 to 344 s each on 16 vCPUs (AMD EPYC).", "rev-vdW-DF2 single point on a slab, with a search for lower electronic states, 4 runs (96 to 104 atoms): 88 to 1,863 s each on 16 vCPUs (AMD EPYC, Intel Xeon).", "r²SCAN+rVV10 single point on a slab, with a search for lower electronic states, 2 runs (96 to 104 atoms): 280 to 296 s each on 16 vCPUs (AMD EPYC).", "optB88-vdW single point on a slab, with a search for lower electronic states, 2 runs (96 to 104 atoms): 127 to 142 s each on 16 vCPUs (Intel Xeon).", "RPBE single point on a slab, with a search for lower electronic states, 2 runs (96 to 104 atoms): 101 to 103 s each on 16 vCPUs (AMD EPYC, Intel Xeon).", "rev-vdW-DF2 force constants of an adsorbate by finite differences in the DFT code, 2 runs (104 atoms): 649 to 880 s each on 16 vCPUs (AMD EPYC, Intel Xeon)."]}